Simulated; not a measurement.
{"formula": "K2AcPuO6", "space_group": "P2_1/c", "property": "relaxed structure and formation energy", "method": {"name": "r²SCAN", "program": "dft", "known_error": "On compounds of Pa to Cm in our tests, with or without rVV10, it missed over 50 measured formation enthalpies by 0.07 to 0.08 eV per atom and 147 volumes by 2.2% on average."}, "notes": ["A learned potential took the relaxation's first steps, and DFT finished it. No distortion of lower symmetry was looked for, except any that an order of spins or orbitals brings, so the crystal may be unstable against one.", "The values with spin–orbit coupling rest on a further run, with no atom moved and the spins started along c. All the others leave it out. With Pa to Cm we haven't tested the coupling's effect on the formation energy against measurement, and it can differ much between functionals and between programs.", "The hull is built from a list of measured and predicted phases of these elements, in the same method. Most of those were relaxed by a learned potential and then loosely by DFT, which in a few left the potential's cell as it was.", "In our tests the cohesive energies of Th to Cm missed by up to 1 eV per atom.", "The density takes Pu's mass number as 244.", "A label such as O1 counts that element's sites, in the structure's order.", "The formation energy is relative to bcc K, fcc Ac, distorted δ-Pu (not its usual form, antiferromagnetic in r²SCAN, unlike the real metal) and O₂ molecules.", "Our list of phases has no other structure of this formula, so none was compared.", "A partly filled 5f shell has several states in r²SCAN, and a calculation can end in one that is up to 0.1 eV per atom above the lowest, with another gap and another ranking of the magnetic orders.", "The moments on plutonium are the spins alone, without the orbital moment, which opposes the spin and is usually as large or larger. The real moments on plutonium, and their order, may be quite different, or they may vanish.", "Actinium and plutonium have no stable isotopes, so this crystal is radioactive.", "Its gap is called direct or indirect in the zone of the magnetic cell, which is twice as large as the crystal's primitive cell and folds its bands. r²SCAN puts the filled 5f levels of plutonium too high and the empty ones too low, so the real gap may be much wider than r²SCAN's, as it was by 1.5 to 2 eV in our tests of three dioxides.", "With spin–orbit coupling a gap in r²SCAN is usually too narrow, so it needn't be nearer the real one than the gap without.", "r²SCAN can choose the wrong magnetic order, or give one to a crystal that really has none."], "caution": "Some of these results are doubtful; see the notes after them.", "values": {"formation_energy_eV_per_atom": -2.673, "energy_above_hull_meV_per_atom": 0, "cohesive_energy_eV_per_atom": 5.22, "band_gap_eV": 2.06, "gap_is_direct": true, "least_direct_gap_eV": 2.06, "density_g_per_cm3": 6.25, "volume_Å3_per_atom": 17.13, "magnetic_order": "antiferromagnetic", "kind_of_order_is_decided_in_this_method": true, "net_moment_μB_per_formula_unit": 0.0, "formation_energy_with_spin_orbit_eV_per_atom": -2.737, "band_gap_with_spin_orbit_eV": 1.42, "dimensions_of_bonding": 3, "is_polar": false, "nearest_neighbours_Å": {"Pu–O": 2.01, "Ac–O": 2.46, "K–O": 2.79}, "neighbours": {"K": "12 O at 2.79 to 3.59 Å [distorted KO₁₂ cuboctahedron]", "Ac": "6 O (2 at 2.46 and 4 at 2.47 Å) [AcO₆ octahedron]", "Pu": "6 O at 2.01 Å [PuO₆ octahedron]", "O1": "1 Pu at 2.01 Å, 1 Ac at 2.47 Å and 4 K (2 at 2.79 to 2.96 and 2 at 3.34 to 3.47 Å)", "O2": "1 Pu at 2.01 Å, 1 Ac at 2.46 Å and 3 K (1 at 2.80, 1 at 3.07 and 1 at 3.12 Å)", "O3": "1 Pu at 2.01 Å, 1 Ac at 2.47 Å and 3 K (1 at 2.79, 1 at 3.08 and 1 at 3.09 Å)"}, "shortest_distances_of_other_pairs_Å": {"K–Pu": 3.72, "K–Ac": 3.73}, "lowest_mixture_of_other_formulas": [{"formula": "K2PuO4", "space_group": "I4/mmm", "share_of_atoms": 0.7, "formation_energy_eV_per_atom": -2.475, "structure_is_from": "the Materials Project"}, {"formula": "Ac2O2(O2)", "space_group": "C2/m", "share_of_atoms": 0.3, "formation_energy_eV_per_atom": -3.087, "structure_is_by_analogy": true}], "energy_above_that_mixture_meV_per_atom": -14}, "structure": {"cell": {"a": 6.232, "b": 6.235, "c": 10.784, "beta": 125.13}, "sites": [["K", "4e", 0.2537, 0.0188, 0.7504], ["Ac", "2a", 0, 0, 0], ["Pu", "2d", 0.5, 0, 0.5], ["O", "4e", 0.2181, 0.0117, 0.2765], ["O", "4e", 0.2759, 0.6942, 0.0292], ["O", "4e", 0.34, 0.2448, 0.0313]], "relaxed_in": "r²SCAN", "before_relaxation": {"source": "a calculated one from the Alexandria database", "space_group": "P2_1/c", "cell": {"a": 6.291, "b": 6.298, "c": 10.893, "beta": 125.17}, "sites": [["K", "4e", 0.2524, 0.0142, 0.7502], ["Ac", "2a", 0, 0, 0], ["Pu", "2d", 0.5, 0, 0.5], ["O", "4e", 0.2237, 0.0095, 0.2756], ["O", "4e", 0.2747, 0.6983, 0.0257], ["O", "4e", 0.3314, 0.2477, 0.0276]]}}, "notes_on_the_results": {"notes": ["Through its 6 O, Ac shares corners with 6 Pu. Through its 6 O, Pu shares corners with 6 Ac. That count leaves out K.", "Its band edges weren't searched for again with spin–orbit coupling, so its gap with that may be too wide."]}, "run_times": {"relaxation_and_ground_state": ["The learned potential PET-OMat, first guess at the structure, which DFT may not use (20 atoms): 10 s on 4 vCPUs (AMD EPYC).", "r²SCAN single point, 5 runs (20 atoms): from 20 s (24 k-points, light settings) to 1.7 min (36 k-points, spin-polarised) on 4 vCPUs (Intel Xeon), summing to 4.5 min.", "r²SCAN single point, 18 runs (spin-polarised): from 16 s (20 atoms, 24 k-points, light settings) to 2.4 min (40 atoms, 12 k-points, light settings) on 16 vCPUs, summing to 20 min.", "r²SCAN relaxation (20 atoms, 36 k-points, spin-polarised, 6 steps): 91 s on 16 vCPUs (Intel Xeon).", "r²SCAN single point with band energies, 3 runs (40 atoms, spin-polarised): from 50 s (12 k-points, bands at 12 k-points) to 2.5 min (54 k-points, bands at 46 k-points) on 16 vCPUs (Intel Xeon), summing to 4.6 min.", "r²SCAN+SOC single point with band energies (40 atoms, 12 k-points, bands at 12 k-points): 11 min on 16 vCPUs (Intel Xeon).", "Together these used 10 vCPU-hours."]}}